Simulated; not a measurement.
{"formula": "MnI2Br5", "space_group": "I4", "property": "band gap", "method": {"name": "HSE06, without phonons or spin–orbit coupling", "program": "dft", "known_error": "In our tests HSE06 left no gap in two magnets that are measured to have one of about 1 eV or more."}, "notes": ["The calculation keeps the crystal's symmetry, so it could miss a gap that needs orbitals or charges to order, or atoms to pair.", "The remaining notes are on the crystal's structure and ground state.", "A non-collinear magnetic order, of which none was calculated, may be lower.", "Without a U, r²SCAN+rVV10 can turn an insulating oxide or halide with moments into a metal.", "r²SCAN+rVV10 can give a metal moments that are too large, or that the real one lacks, and can choose the wrong order."], "caution": "The crystal's structure or ground state is in some doubt; see the notes after the results.", "values": {"band_gap_eV": 0.0}, "structure": {"cell": {"a": 9.014, "c": 6.546}, "sites": [["Mn", "2a", 0, 0, 0], ["I", "4b", 0, 0.5, 0.1191], ["Br", "2a", 0, 0, 0.6339], ["Br", "8c", 0.1429, 0.7622, 0.129]], "relaxed_in": "r²SCAN+rVV10", "starting_structure": "a calculated one from the Alexandria database"}, "ground_state": {"method": "r²SCAN+rVV10", "program": "dft", "energy_above_hull_meV_per_atom": 96, "band_gap_eV": 0.0, "band_gap_with_spin_orbit_eV": 0.0, "magnetic_order": "antiferromagnetic"}, "notes_on_the_results": {"notes": ["The valence and conduction bands overlap, by at least 0.04 eV.", "The remaining notes are on the crystal's structure and ground state.", "The crystal's relaxation moved far from the starting structure.", "Spin–orbit coupling takes the ground state's density of states at the Fermi level from 0.26 to 0.20 per eV per atom."]}, "run_times": {"this_property": ["HSE06 single point with band energies, 2 runs (16 atoms, 24 k-points, bands at 11 k-points, spin-polarised): 98 s to 2.0 min each on 32 vCPUs (Intel Xeon).", "PBEsol+U single point, 2 runs (16 atoms, 6 k-points, spin-polarised): 14 to 16 s each on 4 vCPUs (Intel Xeon).", "PBEsol+U search for the lowest filling of the orbitals (16 atoms, 6 k-points, spin-polarised, light settings): 24 s on 4 vCPUs (Intel Xeon).", "Together these used 2.0 vCPU-hours."]}}